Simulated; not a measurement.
{"formula": "SrSnVF6", "space_group": "P-31c", "property": "electric field gradients and quadrupole couplings", "method": {"name": "r²SCAN+U (U = 1 eV on V)", "program": "dft", "known_error": "In our tests on 74 crystals, none a known magnet or with a U, 83 quadrupole couplings lay typically 10% from the measured ones, but small ones can be far off, and in four salts with nearly degenerate d orbitals Fe's Mössbauer splittings were mostly 1.6 to 3 times too large."}, "notes": ["The gradients are for atoms at rest. Vzz is the tensor's principal value of largest size. A coupling is the size of eQVzz/h, for the isotope's tabulated quadrupole moment Q (Stone, IAEA, INDC(NDS)-0833, 2021).", "Spin–orbit coupling is left out, which can move the gradients at and beside Sn. In our tests it moved some heavy elements' by next to nothing, and Bi's in Bi₂Se₃ by over half.", "The gradients are those of the magnetic state, whose order, uneven filling of the orbitals or slight distortion can give a site a gradient or an asymmetry that the structure's symmetry forbids. Where it makes a site's atoms differ, the largest is given. An NQR line leaves out the hyperfine field of that order, which would split it.", "The remaining notes are on the crystal's structure and ground state.", "In our tests on five chlorides and bromides, the gap in r²SCAN with a U was up to 1.5 eV too narrow. We have tested no fluoride, whose gap may be several eV too narrow.", "r²SCAN+U can choose the wrong magnetic order, or give one to a crystal that really has none."], "caution": "The crystal's structure or ground state is in some doubt; see the notes after the results.", "structure": {"cell": {"a": 6.027, "c": 9.13}, "sites": [["Sr", "2c", "1/3", "2/3", 0.25], ["Sn", "2b", 0, 0, 0], ["V", "2d", "2/3", "1/3", 0.25], ["F", "12i", 0.0412, 0.3671, 0.6297]], "relaxed_in": "r²SCAN+U (U = 1 eV on V)", "starting_structure": "a calculated one from the Alexandria database"}, "values": {"sites": {"Sr": {"Vzz_1e21_V_per_m2": 7.71, "asymmetry": 0.0, "isotope": "87Sr", "quadrupole_coupling_size_MHz": 56.8, "highest_NQR_line_MHz": 9.47}, "Sn": {"Vzz_1e21_V_per_m2": 3.0, "asymmetry": 0.0}, "V": {"Vzz_1e21_V_per_m2": 0.68, "asymmetry": 0.0, "Vzz_axis": "along c", "isotope": "51V", "quadrupole_coupling_size_MHz": 0.855, "highest_NQR_line_MHz": 0.183}, "F": {"Vzz_1e21_V_per_m2": 5.13, "asymmetry": 0.56}}}, "ground_state": {"method": "r²SCAN+U", "program": "dft", "energy_above_hull_meV_per_atom": 162, "magnetic_order": "ferromagnetic", "kind_of_order_is_decided_in_this_method": false}, "notes_on_the_results": {"notes": ["By Löwdin's projections, V's d orbitals hold 3.48 electrons, and dxy + dx²−y² − (dxz + dyz)/2 − dz² is −0.07, with z along the axis of Vzz. These counts move charge from anions to cations, so they compare only between sites with like neighbours, and to about 0.03 electron. A positive imbalance makes Vzz more positive, but uneven p orbitals, which aren't counted, often outweigh it.", "The remaining notes are on the crystal's structure and ground state.", "The magnetic order is undecided, since the lowest states are too close to rank with confidence."]}, "run_times": {"this_property": ["r²SCAN+U single point with electric field gradients (18 atoms, 144 k-points, spin-polarised): 17 s on 16 vCPUs (AMD EPYC).", "r²SCAN+U single point (18 atoms, 144 k-points, spin-polarised): 23 s on 16 vCPUs (AMD EPYC).", "Together these used 11 vCPU-minutes."]}}